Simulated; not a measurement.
{"step": "Hf–O + HF → Hf–F + H–O", "site": "one of the stack's own Hf–O bonds", "place": "1.6 Å into the amorphous HfO₂ from interface 2, amorphous InGa₃Zn₂O₈ over amorphous HfO₂", "stack": "amorphous HfO₂ on amorphous InGa₃Zn₂O₈", "series": ["the reactions of one bond (at Hf151–O207, one of the stack's own Hf–O bonds) in a stack of amorphous HfO₂ on amorphous InGa₃Zn₂O₈, by the reagent", "the step X–Y + HF → X–F + H–Y (X and Y are the bond's own atoms), at the bonds of one interface in a stack of amorphous HfO₂ on amorphous InGa₃Zn₂O₈, at interface 2, amorphous InGa₃Zn₂O₈ over amorphous HfO₂"], "model": "The clean cell has 260 atoms and is 11.0 × 11.0 Å in the plane. It repeats 14 Å of amorphous InGa₃Zn₂O₈ and 12 Å of amorphous HfO₂, with no vacuum. The periodic stack has 14 Å of amorphous InGa₃Zn₂O₈ and 12 Å of amorphous HfO₂, with two abrupt interfaces and no hydrogen. Both glasses were melted and quenched together, with walls to keep their cations from mixing, on the learned potential NEP89, and then annealed on the learned potential PET-MAD, while a restraint kept the layers from polarising along the normal. This one was chosen from 8 that r²SCAN relaxed, by their energies, gaps, built-in fields and odd coordinations. It was quenched as InGaZnO₄, and Ga then replaced half of the In, evenly in depth and on the sites with fewer neighbours. r²SCAN aged it by keeping whichever of 601 local disturbances lowered it, and relaxed its atoms and its period at a fixed area. The glass rearranged on that replacement, with atoms moving by up to 2.3 Å, so a site may have other neighbours than in the InGaZnO₄ stack. It is one model of many possible local structures.", "method": "Plane-wave PAW DFT in our DFT code, with waves that fade out about a cutoff of 510 eV and end at 561, the one k-point (¼, ¼, ¼) and 0.01 eV of Gaussian smearing. A model of springs sketched routes for this step, with its possible partners and the sides from which they meet. PET-MAD and another learned potential followed those, and proposed 4 routes. The meta-GGA r²SCAN took a single point at each one's top, and relaxed the ends of each, with all atoms free in a fixed lattice. It ran a climbing-image nudged elastic band of five inner images on 1 of them. The screened hybrid HSE06 then relaxed that route's ends and band again. The values in the double range-separated hybrid HISS are single points on HSE06's structures. The values in r²SCAN+rVV10 and the GGA RPBE are single points on r²SCAN's structures. The periodic images of each stage's fitted dipole are removed by this study's own model of layered dielectrics. Every functional's start, top and end were solved with a search for lower electronic states. This is one step at one site of one model, and another mechanism can be lower. The energies have no vibrations, tunnelling or temperature.", "known_errors": "Against 10 measured activation energies of H₂'s reaction with dangling bonds and of the H's loss, with zero-point terms, HSE06 was 0.35 eV off on average (16% of their size). That missed our marks, but beat predicting no change between like cases. The others' mean misses were: HISS 0.36 eV (17%), r²SCAN 0.39 eV (18%). At the Si and Ge of a channel, its barriers counted from H₂ in the gas were on average 0.33 eV too low (21%), and its energies to free an H atom 0.48 eV too high (18%). Some of the measured barriers count from H₂ dissolved in the oxide, which could move that first error by 0.1 eV (6%) either way. Those are all in Si, SiGe, SiC or SiO₂, and no other material's, passivant's or step's energy was checked. In 162 cases drawn at random, a wider search from another seed found a top over 0.1 eV lower in r²SCAN for 11, by up to 1.05 eV (65% of its barrier). In 124 cases, VASP's r²SCAN barrier on the same structures differed by 0.01 eV on average (0.9%).", "notes": ["In HSE06 and r²SCAN the start reacted as it relaxed, so it was relaxed again with Hf151–F261 and O207–H262 held apart, at about a learned potential's distance. It is no minimum, and energies that count from it depend on that distance.", "In HSE06 and r²SCAN the program warned that the band's barrier is doubtful.", "In HSE06 and r²SCAN no point of the path is higher than its start, which stands for the top.", "In HSE06 the path from the start has to climb at least 0.67 eV out of a well past the top, which is more than its barrier. So no rate is given that way.", "In HSE06 the path passes a well of at least 0.67 eV, so it is more than one step, and only one of its tops was climbed.", "In r²SCAN the path from the start has to climb at least 0.70 eV out of a well past the top, which is more than its barrier. So no rate is given that way.", "In r²SCAN the path passes a well of at least 0.70 eV, so it is more than one step, and only one of its tops was climbed."], "conventions": "The reaction energy is the end's less the start's. Each is this route's own local minimum, with the reactants or the products side by side, and their lowest form can lie well under it. Atoms keep their numbers in the clean stack, but for added ones and the site's own H, which follow those, and z runs across the layers. Each near atom is given in one periodic image, so a bond may cross the cell's edge. An IAO charge is an atom's charge in our DFT code's intrinsic atomic orbitals.", "bonds_in_HSE06": {"broken": ["In39–O61", "F261–H262"], "formed": ["O207–H262"]}, "barrier_eV": {"HSE06": 0.0, "HISS": 0.0, "r²SCAN": 0.0, "r²SCAN+rVV10": 0.0, "RPBE": 0.0}, "reverse_barrier_eV": {"HSE06": 1.14, "HISS": 1.22, "r²SCAN": 1.11, "r²SCAN+rVV10": 1.1, "RPBE": 1.01}, "reaction_energy_eV": {"HSE06": -1.14, "HISS": -1.22, "r²SCAN": -1.11, "r²SCAN+rVV10": -1.1, "RPBE": -1.01}, "eV over the neutral site alone and HF in the gas": {"start": {"HSE06": 0.93, "HISS": 0.85, "r²SCAN": 0.6, "r²SCAN+rVV10": 0.36, "RPBE": 1.5}, "top": {"HSE06": 0.93, "HISS": 0.85, "r²SCAN": 0.6, "r²SCAN+rVV10": 0.36, "RPBE": 1.5}, "end": {"HSE06": -0.21, "HISS": -0.37, "r²SCAN": -0.51, "r²SCAN+rVV10": -0.74, "RPBE": 0.49}}, "agreement_of_the_functionals": {"spread_of_the_barrier": "0.00 eV, where HSE06's barrier is 0.00 eV", "all_give_the_reaction_energy_one_sign": true}, "paths": {"HSE06": {"distance_along_it_angstrom": [0.0, 0.85, 1.7, 2.61, 3.49, 4.38, 5.17], "uncorrected_energy_eV": [0.0, -0.78, -1.14, -0.97, -0.47, -0.94, -1.1], "lengths_angstrom": {"In39–O61": [2.29, 2.34, 2.36, 2.3, 2.33, 2.48, 2.64], "Hf151–O207": [2.84, 2.79, 2.83, 3.18, 3.41, 3.13, 2.84], "Hf151–F261": [2.49, 2.15, 2.11, 2.1, 2.1, 2.08, 2.08], "O207–H262": [1.84, 1.01, 0.97, 0.97, 0.95, 0.98, 1.02], "F261–H262": [0.96, 1.51, 2.19, 2.33, 2.52, 3.25, 3.44]}}, "r²SCAN": {"distance_along_it_angstrom": [0.0, 0.72, 1.62, 2.45, 3.37, 4.31, 5.04], "uncorrected_energy_eV": [0.0, -0.58, -1.12, -0.97, -0.42, -0.92, -1.08], "lengths_angstrom": {"In39–O61": [2.3, 2.34, 2.37, 2.31, 2.34, 2.47, 2.65], "Hf151–O207": [2.81, 2.73, 2.79, 3.12, 3.36, 3.05, 2.79], "Hf151–F261": [2.49, 2.21, 2.11, 2.11, 2.1, 2.09, 2.08], "O207–H262": [1.84, 1.08, 0.98, 0.97, 0.96, 0.98, 1.03], "F261–H262": [0.96, 1.34, 2.14, 2.25, 2.39, 3.21, 3.41]}}}, "hydrogen's_vibrations_in_r²SCAN": {"moving_atoms_with_all_others_held": ["H262"], "harmonic_modes_per_cm": {"start": ["431i", 980, 3175], "top": ["431i", 980, 3175], "end": [1090, 1418, 2304]}, "zero_point_energy_to_add_eV": {"barrier": {"H": 0.0, "D": 0.0}, "reverse_barrier": {"H": -0.041, "D": -0.029}, "reaction_energy": {"H": 0.041, "D": 0.029}}}, "electrons_in_HSE06": {"gap of amorphous InGa₃Zn₂O₈, eV": 2.86, "start": {"iao_charges": {"F261": -0.4, "H262": 0.45, "Hf151": 1.53, "O207": -0.84}}, "top": {"iao_charges": {"F261": -0.4, "H262": 0.45, "Hf151": 1.53, "O207": -0.84}}, "end": {"iao_charges": {"F261": -0.5, "H262": 0.35, "Hf151": 1.59, "O207": -0.77}}}, "ends_in_HSE06": {"start": [{"atom": "F261", "bonds_angstrom": {"H262": 0.955, "Hf151": 2.486, "Hf154": 2.572}, "bond_angles_degrees": [82.9, 95.8, 111.0]}, {"atom": "H262", "bonds_angstrom": {"F261": 0.955}}, {"atom": "Hf151", "bonds_angstrom": {"O200": 1.956, "O100": 2.013, "O106": 2.061, "O192": 2.111, "O111": 2.156, "F261": 2.486}}, {"atom": "O207", "bonds_angstrom": {"Ga31": 1.813, "Hf149": 2.125}, "bond_angles_degrees": [113.9]}], "end": [{"atom": "F261", "bonds_angstrom": {"Hf151": 2.082, "Hf154": 2.201}, "bond_angles_degrees": [106.9]}, {"atom": "H262", "bonds_angstrom": {"O207": 1.023}}, {"atom": "Hf151", "bonds_angstrom": {"O200": 1.961, "O100": 2.044, "F261": 2.082, "O111": 2.135, "O106": 2.162, "O192": 2.214}}, {"atom": "O207", "bonds_angstrom": {"H262": 1.023, "Ga31": 1.867, "Hf149": 2.295}, "bond_angles_degrees": [95.0, 106.8, 115.9]}]}, "near_atoms_in_HSE06_angstrom": {"start": {"H262": [0.0, 0.0, 0.0], "F261": [-0.3, 0.51, -0.75], "O207": [0.04, 0.54, 1.76], "O205": [0.48, -1.66, -1.19], "O111": [-1.59, -1.53, 0.67], "O244": [2.25, -0.86, 0.79], "Hf151": [-2.48, 0.42, 0.44], "Hf149": [2.04, 1.1, 1.35], "O183": [2.37, 1.16, -0.69], "Hf175": [2.42, -0.79, -1.36], "O100": [-1.79, 2.28, 0.12], "Hf154": [-1.0, -1.04, -2.68], "O200": [-2.84, -0.31, -1.34], "O108": [1.18, 2.89, 0.77], "Ga31": [-0.16, -0.39, 3.3], "O217": [1.26, -0.36, -3.12], "O241": [-1.23, 0.95, -3.13], "O226": [0.36, 2.8, -2.07], "Hf150": [-0.7, 3.38, 1.46], "O192": [-3.42, -0.36, 2.16], "O62": [1.45, -1.34, 3.64], "O61": [-1.3, 2.57, 3.16], "O238": [2.34, 1.2, 3.42], "O106": [-4.45, 0.98, 0.21], "O75": [-0.89, 0.61, 4.71], "Ga27": [-0.54, 2.52, 4.9], "In39": [-3.19, 3.66, 3.86]}, "top, those over 0.1 Å from the start": {}, "end, those over 0.1 Å from the start": {"H262": [-0.44, 1.3, 2.44], "F261": [-0.6, 0.32, -0.85], "O207": [-0.02, 0.48, 2.0], "O205": [0.52, -1.75, -1.23], "Hf151": [-2.31, 0.35, 0.33], "Hf154": [-1.03, -0.97, -2.57], "O200": [-2.9, -0.41, -1.38], "Ga31": [-0.11, -0.6, 3.53], "Hf150": [-0.69, 3.51, 1.37], "O62": [1.54, -1.39, 3.67], "O61": [-1.05, 2.5, 3.03]}}, "run_times": ["r²SCAN relaxation in our DFT code (260 atoms): 227 s on 16 vCPUs (AMD EPYC).", "r²SCAN single point with a search for lower states in our DFT code, 3 runs (260 to 262 atoms): 201 to 260 s each on 32 vCPUs (AMD EPYC, Intel Xeon).", "sketches of the reaction's routes from a model of springs: 4 s on 2 vCPUs (AMD EPYC).", "searches for saddles and their ends with a learned potential, and not DFT (262 atoms): 76 s on one shared H100.", "r²SCAN single point in our DFT code, 4 runs (262 atoms): 71 to 124 s each on 16 vCPUs (AMD EPYC, Intel Xeon).", "r²SCAN relaxation of a reaction's end in our DFT code, 9 runs (262 atoms): 182 to 551 s each on 16 vCPUs (AMD EPYC, Intel Xeon).", "search of the reaction's routes with the learned potential PET-MAD (262 atoms): 1,591 s on 16 vCPUs (AMD EPYC).", "r²SCAN elastic band in our DFT code (262 atoms): 381 s on 32 vCPUs (AMD EPYC).", "HSE06 relaxation in our DFT code (260 atoms): 405 s on 32 vCPUs (AMD EPYC).", "HSE06 single point with a search for lower states in our DFT code (260 atoms): 1,134 s on 32 vCPUs (AMD EPYC).", "HSE06 relaxation of a reaction's end in our DFT code, 3 runs (262 atoms): 27 to 32 s each on one H200.", "HSE06 elastic band in our DFT code (262 atoms): 97 s on one H200.", "HSE06 single point with a search for lower states in our DFT code, 2 runs (262 atoms): 60 to 71 s each on one H200.", "HISS single point with a search for lower states in our DFT code, 2 runs (262 atoms): 77 s each on one H200.", "HISS single point with a search for lower states in our DFT code (260 atoms): 1,857 s on 32 vCPUs (Intel Xeon).", "RPBE single point with a search for lower states in our DFT code, 3 runs (260 to 262 atoms): 110 to 121 s each on 32 vCPUs (AMD EPYC, Intel Xeon).", "r²SCAN+rVV10 single point with a search for lower states in our DFT code, 3 runs (260 to 262 atoms): 167 to 226 s each on 32 vCPUs (AMD EPYC, Intel Xeon).", "r²SCAN displacements of hydrogen in our DFT code, 2 runs (262 atoms): 244 to 253 s each on 16 vCPUs (AMD EPYC)."]}